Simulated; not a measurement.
{"formula": "SrMgZnIn2", "space_group": "I4mm", "property": "electric field gradients and quadrupole couplings", "method": {"name": "r²SCAN", "program": "dft", "known_error": "In our tests on 74 crystals, 83 quadrupole couplings of various elements lay typically 10% from the measured ones, and within 25% four times in five, though small ones can be far off."}, "notes": ["The gradients are for atoms at rest. Vzz is the tensor's principal value of largest size. A coupling is the size of eQVzz/h, for the isotope's tabulated quadrupole moment Q (Stone, IAEA, INDC(NDS)-0833, 2021).", "Spin–orbit coupling is left out, which can move the gradients at and beside In. In our tests it moved some heavy elements' by next to nothing, and Bi's in Bi₂Se₃ by over half."], "caution": "Some of these results are doubtful; see the notes after them.", "structure": {"cell": {"a": 4.581, "c": 12.257}, "sites": [["Sr", "2a", 0, 0, 0], ["Mg", "2a", 0, 0, 0.3848], ["Zn", "2a", 0, 0, 0.601], ["In", "4b", 0, 0.5, 0.2346]], "relaxed_in": "r²SCAN", "starting_structure": "a calculated one from the Open Quantum Materials Database"}, "values": {"sites": {"Sr": {"Vzz_1e21_V_per_m2": 2.08, "asymmetry": 0.0, "isotope": "87Sr", "quadrupole_coupling_size_MHz": 15.3, "highest_NQR_line_MHz": 2.55}, "Mg": {"Vzz_1e21_V_per_m2": -1.05, "asymmetry": 0.0, "isotope": "25Mg", "quadrupole_coupling_size_MHz": 5.05, "highest_NQR_line_MHz": 1.52}, "Zn": {"Vzz_1e21_V_per_m2": -1.07, "asymmetry": 0.0, "isotope": "67Zn", "quadrupole_coupling_size_MHz": 3.15, "highest_NQR_line_MHz": 0.944}, "In": {"Vzz_1e21_V_per_m2": -7.7, "asymmetry": 0.16, "Vzz_axis": "along c", "isotope": "115In", "quadrupole_coupling_size_MHz": 144, "highest_NQR_line_MHz": 23.9}}}, "ground_state": {"method": "r²SCAN", "program": "dft", "energy_above_hull_meV_per_atom": 102, "magnetic_order": "none"}, "notes_on_the_results": {"notes": ["By Löwdin's projections, In's p orbital along the axis of Vzz holds 1.06 electrons, and the two across it 0.77 each on average. These counts move charge from anions to cations, so they compare only between sites with like neighbours, and to about 0.03 electron. In our tests such counts followed large changes of a gradient, but not always those of about 10%.", "At Sr, Mg and Zn, a coarser mesh of k-points may change the gradient by up to a quarter, or by 0.04 × 10²¹ V/m² where it is small."]}, "run_times": {"this_property": ["r²SCAN single point with electric field gradients, 2 runs (5 atoms): 32 s (1,600 k-points) and 49 s (3,087 k-points) on 4 vCPUs (Intel Xeon).", "r²SCAN single point (5 atoms, 800 k-points): 28 s on 4 vCPUs (Intel Xeon).", "Together these used 7.3 vCPU-minutes."]}}